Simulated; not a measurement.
{"film": "amorphous In–Ga–Zn oxide (In:Ga:Zn = 3:1:2)", "defect": "an oxygen vacancy", "method": "Plane-wave PAW DFT in our DFT code, at the one k-point (¼, ¼, ¼) and at the film's own fixed lattice. r²SCAN found the structures, with the middle of a smooth cutoff at 330 eV in the searches and then at 540 eV. HSE06, DD-PBE0 and HISS are single points at those structures, at 510 eV. DD-PBE0 has 1/ε∞ = 0.26 of exact exchange, by the film's calculated ε∞, and HISS is a double range-separated hybrid. An even number of electrons was relaxed without spin, and then tested for a lower magnetic state in r²SCAN, but in the hybrids only at saddles with a narrow gap. \"HSE06, relaxed\" is no single point, but has each structure converged again in HSE06. At each charge DFT relaxed starting structures about the site, and for a full shell that stayed there a learned potential proposed more. The lowest form at the site was taken, which needn't be the lowest in the cell. Where hops were searched, it then settled, step by step, into any lower minimum that it reaches with its electrons kept, either over less than 0.2 eV or, if that minimum is no hop away, by a way no higher than its lowest hop. Values are for the settled form unless they say otherwise. A vacancy lies at that O site of the perfect film which is left over when all O are matched to those by the least movement, so it can move while trapped electrons stay on some of the same metals. An ionised one often settles at another site, and its main level then includes that move. Annealing, which wasn't done, would let an ionised one find lower sites and the glass close up further about it, and so raise its levels. A formation energy has the Fermi level at the conduction edge, counts O from ½O₂ and H from ½H₂ at rest, and has Kumagai and Oba's correction for a charge's images. A level (q/q′) is the Fermi level at which those charges tie. Levels are counted from the same method's conduction edge in the perfect cell, with its atoms at rest, so a negative one is in the gap and a positive one in the band. A hop moves an O or H by over 1.5 Å to another site, or changes what an H is bonded to. It keeps any trapped electrons at every minimum and saddle on its way, and in r²SCAN has a barrier back of at least 0.15 eV. Its barrier is r²SCAN's highest saddle over the start, with no zero-point energy or correction for images. Where it has several, those within 0.1 eV of that one were tested too, and some lower ones, as where its prefactor is large. Its rate adds the waiting time over any of them that lengthens the wait by a quarter or more in some method. An untested one may still be the slowest. A rate is along that one way, and counts no time in any minimum but the start. A hop's end may fall further. A single hop may be undone, so these aren't the activation energies of diffusion. Rates are from harmonic transition-state theory with quantum modes and no thermal expansion, times Skodje and Truhlar's tunnelling factor for a parabolic barrier. A prefactor is one saddle's rate divided by exp(−barrier/kT), so it includes the zero-point energy, which the barrier leaves out. Every method's rate has r²SCAN's prefactor, in which any other mode within 15 cm⁻¹ of zero counts as 15. A site that has no such form, as one that traps nothing, has no value. A hop is a site's lowest of its sort in r²SCAN, even where the defect would sooner ionise. A site has no value where none of that sort was converged, and may have none where its search suggests a lower one, so those that have one needn't be typical. Nor has it one in a method in which the hop is shallow, with a filled level at its start or a counted saddle over the conduction edge or within 0.3 eV of it. Two sites of a cell that give the same values, as where they lead to one form, count once. Each quantity is over the sites that have it in all the methods shown, and a method that lacks over a fifth of its sites isn't shown. Sites are grouped by the metals about the vacant site, the hydroxyl's O or the hydride, and for a level about the O that was taken out.", "film's_making": "The film is modelled by 7 cubic, periodic and stoichiometric cells of 168 atoms, with no surface and no hydrogen of their own. A learned potential cooled each from a melt, at 10 K/ps from 1,900 to 700 K, at no pressure. 1 more of this film's cells was dropped for beginning to crystallise. r²SCAN relaxed the cells to zero pressure, though a cube keeps a shear stress of about 1 GPa, and aged them: it put a vacancy (neutral, and +2) or a proton at each O, or a hydride beside each metal atom, relaxed, undid that and relaxed again, and kept any form that was over 0.04 eV lower with no O–O or metal–metal bond. A wider search can still find lower ones. A sputtered or ALD film isn't made so, and its structure may differ.", "known_errors": {"levels": "At 34 sites r²SCAN's search was repeated with twice the effort and another seed. Of their 60 forms, 49 kept their energy within 0.05 eV. Seven came out lower, by up to 0.4 eV (about 30% of r²SCAN's gap), and four higher, by up to 0.75. Forms in five compositions were relaxed again in cells eight times as large, in r²SCAN at the lower cutoff and with no new search. Some bare vacancies then gave their electrons to the band, and fell by 0.4 to 1.5 eV (30% of r²SCAN's gap or more), so the small cell can hold forms that a film wouldn't. They were all three neutral ones whose filled level lay within 0.3 eV of the conduction edge, three of 13 from there to 0.7, and seven of nine at +1 within 0.6, but none of 13 deeper forms. With electrons kept at the defect, 39 levels moved by 0.05 eV (root mean square; 4% of that gap), and 81 formation energies by 0.06, but 20 others, in which more than five atoms move over 0.5 Å, by 0.18 (15%). At the same structures, 16 r²SCAN levels differed in VASP by 0.04 eV, and 40 formation energies by 0.07 (root mean squares; 3 and 5% of the gap). From each method's conduction edge, 29 levels lay on average 0.57 eV higher in r²SCAN than in the RPA with G₀W₀'s edge, and 0.40 higher in HSE06 (19 and 14% of G₀W₀'s gap). DD-PBE0's and HISS's differed from the RPA's by 2 and 5% of it (root mean squares), though their gaps are 17% wider. Where the ionised vacancy barely stays at its site, how far it settles depends on the search. ", "hops": "At 34 sites r²SCAN's search was repeated with twice the effort and another seed. Of their 50 lowest barriers, 37 stayed within 0.05 eV. The rest moved by a median of 24%, and three several-fold, mostly as the defect began in another form. At the full cutoff and with opposite finite differences, 12 hops' r²SCAN prefactors moved by 0.08 of a decade (root mean square; 20%), but the harmonic approximation itself wasn't tested. Converged again in cells eight times as large, in r²SCAN at the lower cutoff, 61 barriers moved by 0.10 eV (root mean square; 12% of their mean), and most where the defect rearranges the film widely. Nine more had saddles whose filled level lay over r²SCAN's conduction edge or within 0.3 eV of it, and at least four of those ionised. Even with their electrons kept at the defect, the nine fell by 25% on average (17% in HSE06 at those structures), and two by over 75%. At the same structures, 31 r²SCAN barriers differed in VASP by 0.05 eV (root mean square; 6%). Against the RPA at the same structures, 36 barriers of defects with H were on average 12% lower in r²SCAN, and 7 to 8% in HSE06 and DD-PBE0, while HISS's scattered by 12%. For 24 of bare vacancies, the root mean square difference was 5% in HSE06 and DD-PBE0, 10% in r²SCAN and 14% in HISS. "}, "lab_check": {"levels": "We found no measured thermodynamic level or formation energy of this defect in an amorphous film, so those and their trends with composition are unchecked. In crystalline ZnO, each method makes the vacancy deep, with no stable +1 charge, as is observed. Its filled level's depth there was 32% (1.0 eV) less than its absorption peak's energy in HSE06, which misses our bar of 0.8 eV, and 9 to 11% less in DD-PBE0 and HISS. With no bar set, 53 neutral vacancies' filled levels in amorphous InGaZnO₄ were compared with the mean optical depths of states in two sorts of transistor, which were put down to vacancies only by comparison with DFT. On average HSE06's were 17 and 31% too shallow, DD-PBE0's 36 and 13% too deep, and HISS's within 15%. HSE06's gap of amorphous InGaZnO₄ is 21% under measured ones, and DD-PBE0's and HISS's are 8 to 9% over.", "hops": "We found no measured barrier or rate that is known to be this defect's, so these values are unchecked. Models of films' anneals and transistors' drift that were built on like calculations have missed their tests against measurements."}, "density_g/cm³": 6.19, "sites": "28 in 7 cells, each chosen at random, apart from its cell's others", "of_which_are_in_a_lower_form_of_their_cell,_to_which_the_defect_led,_and_needn't_be_typical": 6, "mean_gap_eV": {"r²SCAN": 1.12, "HSE06": 2.2, "DD-PBE0": 2.99, "HISS": 3.11, "HSE06, relaxed": 2.24}, "sites_that_trap_no_further_electrons_in_r²SCAN,_which_alone_searched_them": 4, "other_sites_by_their_stable_charge_at_the_conduction_edge,_before_any_hop": {"r²SCAN": {"+2": 23, "0": 1}, "HSE06": {"+2": 22, "0": 2}, "DD-PBE0": {"0": 16, "+2": 8}, "HISS": {"0": 13, "+2": 11}, "HSE06, relaxed": {"+2": 20, "0": 3}}, "sites_whose_lowest_way_out_found_in_r²SCAN_is_to_ionise,_by_charge": {"0": 24}, "the level (+2/0) from the conduction edge, in eV": {"sites": 23, "mean": {"r²SCAN": 0.5, "HSE06": 0.32, "DD-PBE0": -0.01, "HISS": 0.03, "HSE06, relaxed": 0.28}, "standard_deviation": {"r²SCAN": 0.3, "HSE06": 0.3, "DD-PBE0": 0.31, "HISS": 0.33, "HSE06, relaxed": 0.3}, "least": {"r²SCAN": -0.09, "HSE06": -0.34, "DD-PBE0": -0.68, "HISS": -0.7, "HSE06, relaxed": -0.36}, "most": {"r²SCAN": 1.17, "HSE06": 1.01, "DD-PBE0": 0.68, "HISS": 0.8, "HSE06, relaxed": 0.97}, "HSE06's_mean_by_the_metals": {"In2Ga": "0.30 at 4 sites", "In2GaZn": "0.40 at 3 sites", "In3": "0.31 at 3 sites", "InGaZn2": "0.22 at 4 sites"}, "note": "It leaves out the 4 at which r²SCAN traps nothing, and so is probably too deep for the film as a whole. At 8 of those 23 sites it rests on a form that is shallow in r²SCAN, with a filled level over the conduction edge or within 0.3 eV of it, and half or more of such forms ionised in a larger cell."}, "the level (+2/0) from the conduction edge once each charge has made the most downhill of its lowest few hops, if any, in eV": {"sites": 21, "mean": {"r²SCAN": 0.69, "HSE06": 0.51, "DD-PBE0": 0.18, "HISS": 0.23, "HSE06, relaxed": 0.47}, "standard_deviation": {"r²SCAN": 0.31, "HSE06": 0.33, "DD-PBE0": 0.34, "HISS": 0.38, "HSE06, relaxed": 0.33}, "least": {"r²SCAN": 0.1, "HSE06": -0.14, "DD-PBE0": -0.49, "HISS": -0.56, "HSE06, relaxed": -0.16}, "most": {"r²SCAN": 1.31, "HSE06": 1.06, "DD-PBE0": 0.72, "HISS": 0.8, "HSE06, relaxed": 1.0}, "HSE06's_mean_by_the_metals": {"In2Ga": "0.44 at 4 sites", "In3": "0.41 at 3 sites", "InGaZn2": "0.30 at 3 sites"}, "note": "It leaves out the 4 at which r²SCAN traps nothing, and so is probably too deep for the film as a whole. At 7 of those 21 sites it rests on a form that is shallow in r²SCAN, with a filled level over the conduction edge or within 0.3 eV of it, and half or more of such forms ionised in a larger cell."}, "the level (+2/0) from the conduction edge with both charges at the chosen site, before any settling elsewhere, in eV": {"sites": 24, "mean": {"r²SCAN": 0.35, "HSE06": 0.17, "DD-PBE0": -0.17, "HISS": -0.13, "HSE06, relaxed": 0.13}, "standard_deviation": {"r²SCAN": 0.33, "HSE06": 0.35, "DD-PBE0": 0.35, "HISS": 0.38, "HSE06, relaxed": 0.34}, "least": {"r²SCAN": -0.4, "HSE06": -0.65, "DD-PBE0": -1.0, "HISS": -1.07, "HSE06, relaxed": -0.7}, "most": {"r²SCAN": 0.92, "HSE06": 0.77, "DD-PBE0": 0.45, "HISS": 0.6, "HSE06, relaxed": 0.73}, "HSE06's_mean_by_the_metals": {"In2Ga": "0.17 at 4 sites", "In2GaZn": "0.14 at 3 sites", "In3": "0.13 at 3 sites", "InGaZn2": "0.22 at 4 sites"}, "note": "It leaves out the 4 at which r²SCAN traps nothing, and so is probably too deep for the film as a whole. At 8 of those 24 sites it rests on a form that is shallow in r²SCAN, with a filled level over the conduction edge or within 0.3 eV of it, and half or more of such forms ionised in a larger cell."}, "the formation energy at charge +2, in eV": {"sites": 27, "mean": {"r²SCAN": 2.45, "HSE06": 2.58, "DD-PBE0": 3.28, "HISS": 3.6, "HSE06, relaxed": 2.65}, "standard_deviation": {"r²SCAN": 0.58, "HSE06": 0.61, "DD-PBE0": 0.62, "HISS": 0.66, "HSE06, relaxed": 0.6}, "least": {"r²SCAN": 1.57, "HSE06": 1.69, "DD-PBE0": 2.38, "HISS": 2.59, "HSE06, relaxed": 1.73}, "most": {"r²SCAN": 3.83, "HSE06": 4.09, "DD-PBE0": 4.81, "HISS": 5.27, "HSE06, relaxed": 4.11}, "HSE06's_mean_by_the_metals": {"In2Ga": "2.52 at 3 sites", "In2GaZn": "2.37 at 4 sites", "In2Zn": "1.94 at 3 sites", "In3Zn": "2.26 at 4 sites", "InGaZn2": "3.14 at 4 sites"}}, "the formation energy at charge 0, in eV": {"sites": 24, "mean": {"r²SCAN": 3.51, "HSE06": 3.28, "DD-PBE0": 3.32, "HISS": 3.73, "HSE06, relaxed": 3.28}, "standard_deviation": {"r²SCAN": 0.37, "HSE06": 0.39, "DD-PBE0": 0.39, "HISS": 0.45, "HSE06, relaxed": 0.38}, "least": {"r²SCAN": 2.8, "HSE06": 2.61, "DD-PBE0": 2.63, "HISS": 2.94, "HSE06, relaxed": 2.65}, "most": {"r²SCAN": 4.19, "HSE06": 4.14, "DD-PBE0": 4.17, "HISS": 4.62, "HSE06, relaxed": 4.13}, "HSE06's_mean_by_the_metals": {"In2Ga": "2.99 at 4 sites", "In2GaZn": "3.18 at 3 sites", "In3": "3.43 at 3 sites", "InGaZn2": "3.58 at 4 sites"}, "note": "At 8 of those 24 sites it rests on a form that is shallow in r²SCAN, with a filled level over the conduction edge or within 0.3 eV of it, and half or more of such forms ionised in a larger cell."}, "the trapped electrons' Kohn–Sham level, where it's the highest filled one, at charge 0, from the conduction edge, in eV": {"sites": 24, "mean": {"r²SCAN": -0.49, "HSE06": -1.03, "DD-PBE0": -1.74, "HISS": -1.51}, "standard_deviation": {"r²SCAN": 0.28, "HSE06": 0.37, "DD-PBE0": 0.39, "HISS": 0.46, "HSE06, relaxed": 0.3}, "least": {"r²SCAN": -0.98, "HSE06": -1.7, "DD-PBE0": -2.44, "HISS": -2.34, "HSE06, relaxed": -1.67}, "most": {"r²SCAN": -0.07, "HSE06": -0.45, "DD-PBE0": -1.12, "HISS": -0.75, "HSE06, relaxed": -0.69}, "HSE06's_mean_by_the_metals": {"In2Ga": "-0.92 at 4 sites", "In2GaZn": "-1.15 at 3 sites", "In3": "-1.32 at 3 sites", "InGaZn2": "-1.32 at 4 sites"}, "note": "It leaves out any site whose level is buried in the valence band in one of these methods, and so may be too shallow. At 8 of those 24 sites it rests on a form that is shallow in r²SCAN, with a filled level over the conduction edge or within 0.3 eV of it, and half or more of such forms ionised in a larger cell."}, "the barrier of the lowest hop found at charge +2 (the vacancy moves), in eV": {"sites": 26, "mean": {"r²SCAN": 0.58, "HSE06": 0.61, "DD-PBE0": 0.62, "HISS": 0.68, "HSE06, relaxed": 0.61}, "standard_deviation": {"r²SCAN": 0.24, "HSE06": 0.25, "DD-PBE0": 0.25, "HISS": 0.31, "HSE06, relaxed": 0.24}, "least": {"r²SCAN": 0.21, "HSE06": 0.16, "DD-PBE0": 0.15, "HISS": 0.03, "HSE06, relaxed": 0.18}, "most": {"r²SCAN": 0.97, "HSE06": 0.98, "DD-PBE0": 1.0, "HSE06, relaxed": 0.99}, "HSE06's_mean_by_the_metals": {"In2Ga": "0.64 at 3 sites", "In2GaZn": "0.83 at 3 sites", "In2Zn": "0.69 at 3 sites", "In3Zn": "0.33 at 4 sites", "InGaZn2": "0.78 at 4 sites"}}, "log10 of the rate per second of the lowest hop found at charge +2 (the vacancy moves), at 100 °C": {"sites": 26, "mean": {"r²SCAN": 5.0, "HSE06": 4.7, "DD-PBE0": 4.6, "HISS": 3.6, "HSE06, relaxed": 4.6}, "standard_deviation": {"r²SCAN": 3.4, "HSE06": 3.3, "DD-PBE0": 3.3, "HISS": 3.7, "HSE06, relaxed": 3.3}, "note": "At 1 of the 28 sites the hop is too fast for the theory in some method, and the mean takes its formula's rate all the same, up to kT/h."}, "log10 of the rate per second of the lowest hop found at charge +2 (the vacancy moves), at 250 °C": {"sites": 26, "mean": {"r²SCAN": 7.3, "HSE06": 7.0, "DD-PBE0": 6.9, "HISS": 6.2, "HSE06, relaxed": 6.9}, "standard_deviation": {"r²SCAN": 2.4, "HSE06": 2.3, "DD-PBE0": 2.4, "HISS": 2.7, "HSE06, relaxed": 2.3}, "note": "At 1 of the 28 sites the hop is too fast for the theory in some method, and the mean takes its formula's rate all the same, up to kT/h."}, "log10 of the rate per second of the lowest hop found at charge +2 (the vacancy moves), at 400 °C": {"sites": 26, "mean": {"r²SCAN": 8.5, "HSE06": 8.3, "DD-PBE0": 8.2, "HISS": 7.7, "HSE06, relaxed": 8.2}, "standard_deviation": {"r²SCAN": 1.9, "HSE06": 1.8, "DD-PBE0": 1.9, "HISS": 2.1, "HSE06, relaxed": 1.8}, "note": "At 1 of the 28 sites the hop is too fast for the theory in some method, and the mean takes its formula's rate all the same, up to kT/h."}, "the barrier of the lowest hop found at charge 0 (the vacancy moves), in eV": {"sites": 10, "mean": {"DD-PBE0": 1.88, "HISS": 2.13}, "standard_deviation": {"DD-PBE0": 0.35, "HISS": 0.38}, "least": {"DD-PBE0": 1.52, "HISS": 1.69}, "most": {"DD-PBE0": 2.62, "HISS": 2.85}, "note": "In r²SCAN the defect would probably ionise first at 10 of them, and the hop is shallow at 9 of them, where a larger cell would probably lower its barrier."}, "log10 of the rate per second of the lowest hop found at charge 0 (the vacancy moves), at 100 °C": {"sites": 9, "mean": {"DD-PBE0": -11.7, "HISS": -15.2}, "standard_deviation": {"DD-PBE0": 4.7, "HISS": 4.5}}, "log10 of the rate per second of the lowest hop found at charge 0 (the vacancy moves), at 250 °C": {"sites": 9, "mean": {"DD-PBE0": -4.3, "HISS": -6.8}, "standard_deviation": {"DD-PBE0": 3.4, "HISS": 3.1}}, "log10 of the rate per second of the lowest hop found at charge 0 (the vacancy moves), at 400 °C": {"sites": 9, "mean": {"DD-PBE0": -0.2, "HISS": -2.1}, "standard_deviation": {"DD-PBE0": 2.7, "HISS": 2.4}}}